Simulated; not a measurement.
{"conductor": "Ir (fcc)", "boundary": "Σ3 (112)[1-10] symmetric tilt boundary", "disorientation_deg": 60.0, "guest": "O", "series": ["The resistance that guests add to the Σ3 (112)[1-10] symmetric tilt boundary of Ir (fcc)", "The resistance that O adds to conductors' grain boundaries"], "method": "Landauer transmission at zero bias between two semi-infinite perfect crystals, from plane-wave PAW DFT in our DFT code, in r²SCAN, PBEsol, LAK (the meta-GGA of Lebeda, Aschebrock and Kümmel) and PBEsol+SOC (with spin–orbit coupling), all on one structure. The junction's potential comes from a slab of 63 atoms, with about 15 Å or more of each crystal, k-points that span 38 Å or more, a Gaussian smearing of 0.1 eV and no search for lower electronic states. Each crystal's potential comes from a bulk run of its own. The plane waves fade out smoothly around 570 eV in r²SCAN, 510 eV in PBEsol, 570 eV in LAK and 510 eV in PBEsol+SOC. The conductance per area, G, is averaged over the electrons' energies at 300 K, with the atoms at rest, and is summed over 896 inequivalent k-points in r²SCAN, which the program refined. With G₁ and G₂ the perfect crystals' ballistic conductances, the specific resistance is 1/G − (1/G₁ + 1/G₂)/2, a formula that takes the arriving electrons' directions to be randomised. 1 fΩ m² is 10⁻¹⁵ Ω m². Those sizes and methods are of the cell with 5.52 guests per nm². The clean boundary has the same cutoffs, in its own repeat.", "structure_found_by": "The clean boundary is flat, ordered and at 0 K. 2,336 trials on interatomic potentials, ranked by the learned potential PET-MAD, proposed its forms. r²SCAN relaxed the best in a periodic bicrystal, whose boundaries are about 13 Å apart, and this is the lowest that ended soundly, or the simplest that ties with it. It was then set between two perfect crystals at r²SCAN's lattice, which were held at the offset of that bicrystal's grains, and r²SCAN relaxed the 19 Å between them again, in a slab with about 7 Å or more of each. At 1.38 guests per nm², a learned potential proposed the guest's sites, r²SCAN relaxed 8 of them, and the lowest sound one was taken. Each denser cell starts from that site in a smaller repeat, with no new search, so it needn't be the lowest form at its coverage, and whether it would form wasn't calculated. Every cell was relaxed as a bicrystal with guests at one of its two boundaries, whose grains could part and slide, and then between perfect crystals as the clean one was. The guests are an ordered array, and not a random one. The dilute guest had no moment over 0.1 μB, so no cell has spin.", "tests": "On 15 ordered grain boundaries in 11 conductors, 25 Å of each crystal in the slab changed the resistance by at most 0.5%. Relaxing a region about 10 Å thicker around each of those boundaries changed its resistance by at most 2%. As a second code, SIESTA with TBtrans repeated 200 of our smaller ordered boundaries in PBEsol, on the same structures and by the same formula. Of those, 95 had a guest, and 183 were drawn at random. It gave no result on 2 more. Our DFT code's whole resistance differed from SIESTA's by a median 1.3%, and by at most 20%. In seven null tests, in which the guest was the host's own atom in a shaken supercell, the resistance came within 1.5% of the clean boundary's, and our margin for a real change is twice that. Without the refined run, what the guests add in the main method moved by a median 0.2% of the clean boundary's resistance, and by at most 3%, in 51 cells of 19 cases. A null test at copper's coherent twin was then 3.6% off, so without that run the margin is 7% at a boundary that reflects under a tenth.", "lab_check": "We found no usable measurement of what a known amount of an impurity adds to a boundary's resistance. On elemental metals' clean boundaries this method missed its lab check, as in earlier studies, since real polycrystals resisted up to several times as much.", "the_dilute_site": {"about": "In r²SCAN, PBEsol and RPBE, on r²SCAN's structures, scaled to each method's lattice, at a fixed length and at 0 K. A negative energy favours the boundary over the guest's lowest site in the bulk. In 20 tests, twice the area moved such an energy by about 0.04 eV on average (3 to 6% of the mean size), and by 0.2 eV at most. The lab check above isn't of these energies.", "sort": "an added atom", "distance_from_the_boundary's_plane_A": 0.52, "segregation_energy_eV": {"r²SCAN": -0.66, "PBEsol": -0.87, "RPBE": -0.58}}, "by_coverage": [{"guests_per_nm2": 1.38, "guests'_spacing_along_their_rows_and_between_those_A": [8.6, 8.4], "doubts": ["Some of these results are doubtful; see the notes after them."], "results": {"r²SCAN": {"specific_resistance_fOhm_m2": 0.56, "conductance_per_fOhm_m2": 0.942, "perfect_crystal's_ballistic_conductance_per_fOhm_m2": 1.99, "percent_of_channels_reflected": 52.7, "program's_estimate_of_the_k_sum's_error_in_the_conductance_percent": 0.9}, "PBEsol": {"specific_resistance_fOhm_m2": 0.545, "conductance_per_fOhm_m2": 0.9598, "perfect_crystal's_ballistic_conductance_per_fOhm_m2": 2.01, "percent_of_channels_reflected": 52.3, "program's_estimate_of_the_k_sum's_error_in_the_conductance_percent": 0.8}, "LAK": {"specific_resistance_fOhm_m2": 0.589, "conductance_per_fOhm_m2": 0.9104, "perfect_crystal's_ballistic_conductance_per_fOhm_m2": 1.96, "percent_of_channels_reflected": 53.6, "program's_estimate_of_the_k_sum's_error_in_the_conductance_percent": 0.9}, "PBEsol+SOC": {"specific_resistance_fOhm_m2": 0.584, "conductance_per_fOhm_m2": 0.9005, "perfect_crystal's_ballistic_conductance_per_fOhm_m2": 1.9, "percent_of_channels_reflected": 52.6, "program's_estimate_of_the_k_sum's_error_in_the_conductance_percent": 0.9}}, "clean_boundary's_specific_resistance_fOhm_m2": {"r²SCAN": 0.575, "PBEsol": 0.563, "LAK": 0.603, "PBEsol+SOC": 0.602}, "added_resistance_fOhm_m2": {"r²SCAN": -0.015, "PBEsol": -0.018, "LAK": -0.014, "PBEsol+SOC": -0.017}, "added_as_percent_of_the_clean": {"r²SCAN": -3, "PBEsol": -3, "LAK": -2, "PBEsol+SOC": -3}, "agreement": "The change is within our margin of 3% in some of the methods.", "in_r²SCAN": {"guest's_neighbours_within_1.25_times_its_shortest_bonds_A": {"Ir": [1.89, 1.97, 2.03]}, "widening_over_the_clean_boundary_A": 0.11, "grains'_slide_from_the_start_A": 0.02, "largest_change_in_a_distance_under_3.5_A_from_the_start_A": 0.03, "guest's_Bader_charge_e": -0.91}, "notes_on_the_results": {"doubts": ["In r²SCAN and PBEsol and LAK and PBEsol+SOC this cell or the clean one lacks the second, refined self-consistent run, so their difference is less sure."]}}, {"guests_per_nm2": 2.76, "guests'_spacing_along_their_rows_and_between_those_A": [5.4, 6.7], "doubts": ["Some of these results are doubtful; see the notes after them."], "results": {"r²SCAN": {"specific_resistance_fOhm_m2": 0.566, "conductance_per_fOhm_m2": 0.9377, "perfect_crystal's_ballistic_conductance_per_fOhm_m2": 2.0, "percent_of_channels_reflected": 53.0, "program's_estimate_of_the_k_sum's_error_in_the_conductance_percent": 0.8}, "PBEsol": {"specific_resistance_fOhm_m2": 0.544, "conductance_per_fOhm_m2": 0.9594, "perfect_crystal's_ballistic_conductance_per_fOhm_m2": 2.01, "percent_of_channels_reflected": 52.2, "program's_estimate_of_the_k_sum's_error_in_the_conductance_percent": 0.8}, "LAK": {"specific_resistance_fOhm_m2": 0.598, "conductance_per_fOhm_m2": 0.9038, "perfect_crystal's_ballistic_conductance_per_fOhm_m2": 1.97, "percent_of_channels_reflected": 54.1, "program's_estimate_of_the_k_sum's_error_in_the_conductance_percent": 0.8}, "PBEsol+SOC": {"specific_resistance_fOhm_m2": 0.577, "conductance_per_fOhm_m2": 0.9065, "perfect_crystal's_ballistic_conductance_per_fOhm_m2": 1.9, "percent_of_channels_reflected": 52.3, "program's_estimate_of_the_k_sum's_error_in_the_conductance_percent": 0.8}}, "clean_boundary's_specific_resistance_fOhm_m2": {"r²SCAN": 0.575, "PBEsol": 0.563, "LAK": 0.603, "PBEsol+SOC": 0.602}, "added_resistance_fOhm_m2": {"r²SCAN": -0.009, "PBEsol": -0.019, "LAK": -0.005, "PBEsol+SOC": -0.025}, "added_as_percent_of_the_clean": {"r²SCAN": -2, "PBEsol": -3, "LAK": -1, "PBEsol+SOC": -4}, "agreement": "The change is within our margin of 3% in some of the methods.", "in_r²SCAN": {"guest's_neighbours_within_1.25_times_its_shortest_bonds_A": {"Ir": [1.9, 1.97, 2.04]}, "widening_over_the_clean_boundary_A": 0.21, "grains'_slide_from_the_start_A": 0.06, "largest_change_in_a_distance_under_3.5_A_from_the_start_A": 0.17, "guest's_Bader_charge_e": -0.9}, "notes_on_the_results": {"doubts": ["In r²SCAN and PBEsol and LAK and PBEsol+SOC this cell or the clean one lacks the second, refined self-consistent run, so their difference is less sure."]}}, {"guests_per_nm2": 5.52, "guests'_spacing_along_their_rows_and_between_those_A": [2.7, 6.7], "doubts": ["Some of these results are doubtful; see the notes after them."], "results": {"r²SCAN": {"specific_resistance_fOhm_m2": 0.688, "conductance_per_fOhm_m2": 0.8413, "perfect_crystal's_ballistic_conductance_per_fOhm_m2": 2.0, "percent_of_channels_reflected": 57.9, "program's_estimate_of_the_k_sum's_error_in_the_conductance_percent": 0.8}, "PBEsol": {"specific_resistance_fOhm_m2": 0.662, "conductance_per_fOhm_m2": 0.8632, "perfect_crystal's_ballistic_conductance_per_fOhm_m2": 2.01, "percent_of_channels_reflected": 57.1, "program's_estimate_of_the_k_sum's_error_in_the_conductance_percent": 0.8}, "LAK": {"specific_resistance_fOhm_m2": 0.727, "conductance_per_fOhm_m2": 0.8096, "perfect_crystal's_ballistic_conductance_per_fOhm_m2": 1.97, "percent_of_channels_reflected": 58.9, "program's_estimate_of_the_k_sum's_error_in_the_conductance_percent": 0.8}, "PBEsol+SOC": {"specific_resistance_fOhm_m2": 0.681, "conductance_per_fOhm_m2": 0.8286, "perfect_crystal's_ballistic_conductance_per_fOhm_m2": 1.9, "percent_of_channels_reflected": 56.4, "program's_estimate_of_the_k_sum's_error_in_the_conductance_percent": 0.8}}, "clean_boundary's_specific_resistance_fOhm_m2": {"r²SCAN": 0.575, "PBEsol": 0.563, "LAK": 0.603, "PBEsol+SOC": 0.602}, "added_resistance_fOhm_m2": {"r²SCAN": 0.114, "PBEsol": 0.099, "LAK": 0.124, "PBEsol+SOC": 0.079}, "added_as_percent_of_the_clean": {"r²SCAN": 20, "PBEsol": 18, "LAK": 21, "PBEsol+SOC": 13}, "agreement": "All 4 methods with a value have it raise the resistance, by 13% to 21%.", "in_r²SCAN": {"guest's_neighbours_within_1.25_times_its_shortest_bonds_A": {"Ir": [1.92, 1.98, 2.05]}, "widening_over_the_clean_boundary_A": 0.41, "grains'_slide_from_the_start_A": 0.02, "largest_change_in_a_distance_under_3.5_A_from_the_start_A": 0.19, "guest's_Bader_charge_e": -0.88}, "notes_on_the_results": {"doubts": ["In r²SCAN and PBEsol and LAK and PBEsol+SOC this cell or the clean one lacks the second, refined self-consistent run, so their difference is less sure."]}}], "the_boundary": {"about": "In r²SCAN, for the clean boundary in the periodic bicrystal. A bond joins atoms within 3.28 Å. An atom is disturbed if its neighbours lie, as a root mean square, over a tenth of the shortest bond from their places in either grain.", "lattice_constants_A": [3.845, 3.845, 3.845], "energy_J_m2": 0.97, "excess_volume_A3_per_A2": 0.23, "repeat's_area_A2": 18.1, "the_boundary's_plane_is": "a glide plane", "disturbed_atoms_per_nm2": 33.1, "net_bonds_missing_per_nm2": 22.1, "shortest_distances_A": {"bicrystal": {"Ir–Ir": 2.62}, "bulk": {"Ir–Ir": 2.72}}}, "structure_at_5.52_guests_per_nm2": {"guest's_place_among_the_atoms_between_counted_from_0": 13, "repeat_in_the_plane_A": [[2.7188, 0.0, 0.0], [0.0, 6.6597, 0.0]], "lower_crystal": {"fills_the_heights_below_A": 3.264, "vectors_A": [[-2.7188, 0.0, 0.0], [0.0, -6.6597, 0.0], [1.3594, -2.2199, 0.7849]], "atoms_A": [["Ir", 2.036, 3.877, 6.796]]}, "atoms_between_A": [["Ir", 2.036, 6.094, 3.677], ["Ir", 0.677, 3.875, 4.429], ["Ir", 2.036, 1.658, 5.222], ["Ir", 0.677, 6.104, 6.044], ["Ir", 2.036, 3.875, 6.783], ["Ir", 0.677, 1.655, 7.586], ["Ir", 2.036, 6.106, 8.4], ["Ir", 0.677, 3.874, 9.096], ["Ir", 2.037, 1.658, 9.951], ["Ir", 0.677, 6.147, 10.826], ["Ir", 2.036, 3.951, 11.364], ["Ir", 0.677, 1.675, 12.276], ["Ir", 0.677, 5.202, 13.428], ["O", 0.677, 3.234, 13.604], ["Ir", 2.037, 0.585, 14.394], ["Ir", 0.677, 2.721, 15.453], ["Ir", 2.037, 5.0, 15.974], ["Ir", 0.677, 0.511, 16.821], ["Ir", 2.037, 2.757, 17.676], ["Ir", 0.677, 4.97, 18.389], ["Ir", 2.037, 0.521, 19.187], ["Ir", 0.677, 2.737, 20.018], ["Ir", 2.037, 4.96, 20.753], ["Ir", 0.677, 0.52, 21.551], ["Ir", 2.037, 2.746, 22.35]], "upper_crystal": {"fills_the_heights_above_A": 22.731, "vectors_A": [[2.7188, 0.0, 0.0], [0.0, 6.6597, 0.0], [-1.3594, 2.2199, 0.7849]], "atoms_A": [["Ir", 2.037, 0.529, 19.199]]}}, "run_times": ["r²SCAN relaxation between two leads, in our DFT code, 2 runs (42 to 43 atoms): 56 to 206 s each on 16 vCPUs (AMD EPYC, Intel Xeon 6975P-C).", "r²SCAN relaxation of a bicrystal and its third vector, in our DFT code, 2 runs (128 to 129 atoms): 101 to 168 s each on 32 vCPUs (AMD EPYC, AMD EPYC 9755).", "r²SCAN relaxation between two leads, in our DFT code, 2 runs (85 to 169 atoms): 326 to 530 s each on 32 vCPUs (AMD EPYC, AMD EPYC 9755).", "r²SCAN transmission in our DFT code, in which at least one calculation stopped for want of memory: 2,372 s on 32 vCPUs (Intel Xeon).", "r²SCAN transmission in our DFT code (249 atoms): 338 s on one H100.", "PBEsol transmission in our DFT code, in which at least one calculation stopped for want of memory (249 atoms): 622 s on 32 vCPUs (AMD EPYC).", "PBEsol transmission in our DFT code, 2 runs (125 to 249 atoms): 979 to 6,856 s each on 32 vCPUs (AMD EPYC, Intel Xeon).", "LAK transmission in our DFT code, in which at least one calculation stopped for want of memory (249 atoms): 1,853 s on 32 vCPUs (Intel Xeon).", "LAK transmission in our DFT code, 2 runs (125 to 249 atoms): 4,152 to 12,429 s each on 32 vCPUs (Intel Xeon).", "transmission in our DFT code, with no result as it ran out of memory: 278 s on one H100.", "PBEsol+SOC transmission in our DFT code, in which at least one calculation stopped for want of memory: 560 s on 32 vCPUs (AMD EPYC).", "PBEsol+SOC transmission in our DFT code, 2 runs (125 to 249 atoms): 458 to 4,066 s each on one H100.", "r²SCAN transmission in our DFT code, 2 runs (62 to 63 atoms): 892 to 1,887 s each on 16 vCPUs (AMD EPYC 9755, Intel Xeon Platinum 8488C).", "PBEsol transmission in our DFT code, 2 runs (62 to 63 atoms): 1,108 to 1,239 s each on 16 vCPUs (Intel Xeon 6975P-C, Intel Xeon Platinum 8488C).", "LAK transmission in our DFT code, 2 runs (62 to 63 atoms): 877 to 1,532 s each on 16 vCPUs (Intel Xeon 6975P-C, Intel Xeon Platinum 8488C).", "PBEsol+SOC transmission in our DFT code, 2 runs (62 to 63 atoms): 1,964 to 2,445 s each on 32 vCPUs (AMD EPYC, Intel Xeon).", "r²SCAN relaxation of a bicrystal and its third vector, in our DFT code, 4 runs (32 to 65 atoms): 42 to 218 s each on 16 vCPUs (AMD EPYC 9755, Intel Xeon 6975P-C).", "r²SCAN transmission in our DFT code (125 atoms): 2,308 s on 32 vCPUs (AMD EPYC 9755)."]}